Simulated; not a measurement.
{"material": "AlN with Ca on 8.33% of the cation sites and Ti on 8.33% of the cation sites, as a (0001) film at +2% biaxial strain", "series": ["AlN with 4 X on cation sites and 4 Ti on cation sites, in a cell of 48 formula units, as a film at +2% strain: the element X changes", "AlN with 4 Ca on cation sites and 4 Ti on cation sites, in a cell of 48 formula units, as a film: the strain changes", "AlN with 4 Ca on cation sites and 4 X on cation sites, in a cell of 48 formula units, as a film at +2% strain: the element X changes", "AlN with n Ca on cation sites and n Ti on cation sites, in a cell of 48 formula units, as a film at +2% strain: the number n changes"], "method": "Plane-wave PAW DFT in our DFT code, with static nuclei, in a neutral periodic cell of 48 formula units, Al40Ca4Ti4N48. Structures were searched with the learned potential PET-MAD, which also proposed the steps, and relaxed on r²SCAN+rVV10's forces at the k-point (¼, ¼, ¼). Values in r²SCAN, PBEsol and LDA are each relaxed again in that functional, on its own lattice, and HSE06's are single points on the r²SCAN+rVV10 structures. Energies, gaps and charges are taken on four k-points that include Γ, after a search for lower electronic states, which also tries spin in the main method, and in the others if the gap is narrow. A gap is between the last filled and the first empty level there, a defect's included. The smooth cutoff is centred at 570 eV, or 510 eV in HSE06. The film is a bulk cell with no surfaces, whose plane is held at this strain from the same composition's stress-free wurtzite phase (positive is tensile). Its height is free. The cations are in one fixed quasi-random arrangement. Coordinations are Hoppe's effective ones, with their weighted bond lengths. The dopants' and vacancies' sites aren't searched again in the reversed state, so it can differ in energy. Uniform reversal is a climbing elastic band on which the columns of atoms along c are held in step. The atoms are otherwise free. A barrier is its top over the starting state. That top wasn't tested for a second unstable direction, so a lower way may lie beside it. The polarisation is half the charge that a reversal moves along c, by Berry phases. Those phases, and the images' and the reversed state's energies, are at (¼, ¼, ¼). The steepest slope is the field along c at which the band's own path would run downhill throughout. Nothing is relaxed in a field, so it only estimates the intrinsic coercive field. Real films switch by nuclei and moving walls, at lower fields. The free path holds no atoms, and its barrier depends on the cell's size. It was searched with PET-MAD, on which its way between the saddles rests. The other methods have only the saddle that is highest in the main one.", "known_errors": ["The checks against measurements give mean differences, for r²SCAN+rVV10 unless another method is named. Our marks were set beforehand. A value's is in brackets, and changes between compositions or stresses have to be within 50% of their size, with 80% going the right way.", "The polarisation, against the remanent one of AlScN, AlBN, AlYN, AlGdN, GaScN and ZnMgO films: 7% off on 15 values (mark 10%); the changes are 37% off; 6 of 6 go the right way. This met our marks.", "The steepest slope of a uniform reversal's energy against its polarisation, in stress-free cells, against alloy films' coercive fields: 4.0 times as large on 9 values (mark 50%). This missed our marks. In clamped AlScN it's 6 times. Films switch by nuclei and moving walls.", "That slope's relative changes, against those of coercive fields: the changes are 39% off; 12 of 14 go the right way. This met our marks.", "Barriers have no measured values. Other dopants weren't checked, nor the effects of vacancies.", "VASP's r²SCAN+rVV10 differs by 1% on 6 barriers (of 228 meV per formula unit on average).", "In undoped crystals, on 24 barriers (of 409 meV per formula unit on average), the differences from the RPA are 3% for r²SCAN+rVV10, 4% for r²SCAN, 8% for PBEsol, 4% for LDA and 2% for HSE06.", "The free path is searched twice, the second time harder, and the lower sound one is kept. ", "Our DFT code warns that the Berry phases' mesh is coarse, but 2×2×4 k-points changed 7 polarisations by 0.2% at most.", "Another quasi-random arrangement of the dopants changed 12 uniform barriers by 4% on average, and 19 meV per formula unit at most."], "starting_state": {"r²SCAN+rVV10": {"a_A": 3.244, "c_A": 4.936, "c_over_a": 1.522, "mean_u": 0.3928, "least_and_most_buckling_of_a_column_A": [0.26, 0.61], "volume_per_cation_site_A3": 22.49, "by_element": {"Al": {"coordination": 3.9, "bond_A": 1.912, "bader_charge_e": 2.49}, "Ca": {"coordination": 4.1, "bond_A": 2.265, "bader_charge_e": 1.44}, "Ti": {"coordination": 4.0, "bond_A": 1.952, "bader_charge_e": 2.05}, "N": {"coordination": 3.7, "bond_A": 1.921, "bader_charge_e": -2.37}}, "mean_stress_in_the_plane_GPa": 7.1}, "gap_eV": {"r²SCAN+rVV10": 1.97, "HSE06": 2.95}}, "uniform_reversal": {"by the layered hexagonal structure": {"motion": "Each buckled layer flattens, and buckles the other way.", "barrier_meV_per_formula_unit": {"r²SCAN+rVV10": 232.7, "r²SCAN": 241.3, "PBEsol": 192.8, "LDA": 189.1, "HSE06": 232.0}, "polarisation_uC_per_cm2": {"r²SCAN+rVV10": 116.7, "r²SCAN": 116.8, "PBEsol": 114.9, "LDA": 116.1}, "steepest_slope_as_a_field_there_and_back_MV_per_cm": {"r²SCAN+rVV10": [23.8, 22.4], "r²SCAN": [24.5, 23.1], "PBEsol": [20.2, 18.9], "LDA": [20.3, 18.9]}, "reversed_state's_energy_meV_per_formula_unit": {"r²SCAN+rVV10": 15.3, "r²SCAN": 15.1, "PBEsol": 14.0, "LDA": 14.5}, "r²SCAN+rVV10": {"anions'_mean_travel_against_the_cations_A": 1.062, "effective_charge_of_an_anion_over_that_travel_e": -3.08, "images": {"charge_switched_uC_per_cm2": [0.0, 7.8, 18.7, 33.3, 53.2, 82.0, 117.6, 150.6, 178.8, 200.8, 215.5, 225.7, 233.3], "energy_meV_per_formula_unit": [0.0, 12.4, 46.2, 94.5, 151.1, 207.7, 232.5, 211.5, 160.6, 101.5, 55.3, 26.3, 15.3], "largest_force_left_eV_per_A": 0.04}}, "top": {"r²SCAN+rVV10": {"a_A": 3.244, "c_A": 4.375, "c_over_a": 1.349, "mean_u": 0.5015, "least_and_most_buckling_of_a_column_A": [-0.02, 0.0], "volume_per_cation_site_A3": 19.93, "by_element": {"Al": {"coordination": 3.9, "bond_A": 1.886, "bader_charge_e": 2.52}, "Ca": {"coordination": 4.7, "bond_A": 2.171, "bader_charge_e": 1.36}, "Ti": {"coordination": 4.5, "bond_A": 1.951, "bader_charge_e": 2.06}, "N": {"coordination": 3.8, "bond_A": 1.902, "bader_charge_e": -2.38}}, "mean_stress_in_the_plane_GPa": -17.3}, "gap_eV": {"r²SCAN+rVV10": 1.3, "HSE06": 2.16}}}}, "lowest_free_path_found": {"search": "PET-MAD relaxed 10 paths, towards 1 reversed state. The one that was kept, by its r²SCAN+rVV10 top, began as the route by the layered hexagonal structure, taken by single columns. It has 20 high summits in PET-MAD, of which r²SCAN+rVV10 refined 1.", "barrier_meV_per_formula_unit": {"r²SCAN+rVV10": 65.4, "r²SCAN": 62.9, "PBEsol": 62.4, "LDA": 64.6, "HSE06": 62.7}, "r²SCAN+rVV10": {"barrier_eV_per_cell": 3.14, "barrier_over_the_lowest_uniform_one": 0.28, "columns_at_the_top": {"under a fifth of the way": 9, "on their way": 1, "over four fifths of the way": 14}}, "top": {"r²SCAN+rVV10": {"a_A": 3.244, "c_A": 4.975, "c_over_a": 1.534, "mean_u": 0.5177, "least_and_most_buckling_of_a_column_A": [-0.64, 0.61], "volume_per_cation_site_A3": 22.66, "by_element": {"Al": {"coordination": 3.9, "bond_A": 1.906, "bader_charge_e": 2.49}, "Ca": {"coordination": 4.1, "bond_A": 2.266, "bader_charge_e": 1.44}, "Ti": {"coordination": 4.0, "bond_A": 1.952, "bader_charge_e": 2.05}, "N": {"coordination": 3.7, "bond_A": 1.915, "bader_charge_e": -2.37}}, "mean_stress_in_the_plane_GPa": 5.4}, "gap_eV": {"r²SCAN+rVV10": 2.02, "HSE06": 2.98}}}, "changes": {"from": "AlN with Ca on 8.33% of the cation sites and Ti on 8.33% of the cation sites, as a (0001) film at 0% biaxial strain", "the barrier to uniform reversal by the layered hexagonal structure, in meV per formula unit": {"r²SCAN+rVV10": -134.1, "r²SCAN": -131.9, "PBEsol": -129.2, "LDA": -134.6, "HSE06": -132.1, "methods_agree_on_the_sign": "yes"}, "the barrier on the lowest free path found, in meV per formula unit": {"r²SCAN+rVV10": -16.7, "r²SCAN": -15.8, "PBEsol": -16.1, "LDA": -17.1, "HSE06": -15.8, "methods_agree_on_the_sign": "yes"}, "the polarisation that reverses by the layered hexagonal structure, in μC/cm²": {"r²SCAN+rVV10": -10.1, "r²SCAN": -9.9, "PBEsol": -10.7, "LDA": -11.2, "methods_agree_on_the_sign": "yes"}}, "r²SCAN+rVV10_structure_at_the_top_by_the_layered_hexagonal_structure": {"cell_A": [[9.731, 0.0, 0.0], [0.0, 11.236, 0.0], [0.0, 0.0, 8.749]], "fractional_positions": {"Al": "0.0027 0.0004 0.9768; 0.1643 0.2469 0.9762; 0.9991 0.1655 0.2214; 0.1640 0.4125 0.2185; 0.9949 0.0005 0.4686; 0.1596 0.2502 0.4686; 0.9970 0.1661 0.7238; 0.1572 0.4074 0.7251; 0.0031 0.5000 0.9695; 0.1616 0.7543 0.9650; 0.0013 0.6664 0.2226; 0.1641 0.9193 0.2242; 0.9964 0.5005 0.4759; 0.1581 0.7498 0.4818; 0.9965 0.6644 0.7237; 0.1586 0.9216 0.7213; 0.3286 0.9984 0.9751; 0.4964 0.2505 0.9756; 0.3311 0.1689 0.2228; 0.4980 0.4143 0.2204; 0.5019 0.2494 0.4705; 0.3283 0.1635 0.7237; 0.3292 0.4971 0.9623; 0.5020 0.7484 0.9606; 0.4998 0.9201 0.2239; 0.5093 0.7493 0.4860; 0.5048 0.9222 0.7218; 0.8351 0.2542 0.9663; 0.6654 0.1683 0.2221; 0.6730 0.9996 0.4708; 0.8325 0.2491 0.4786; 0.6688 0.1638 0.7237; 0.8397 0.4172 0.7236; 0.6694 0.5014 0.9633; 0.8402 0.7473 0.9686; 0.8361 0.9187 0.2207; 0.6722 0.5019 0.4839; 0.8375 0.7531 0.4774; 0.6794 0.6722 0.7228; 0.8384 0.9171 0.7247", "Ca": "0.3330 0.0021 0.4731; 0.5088 0.4087 0.7264; 0.3323 0.6743 0.7243; 0.6677 0.0016 0.9734", "Ti": "0.3301 0.6663 0.2203; 0.3280 0.4933 0.4800; 0.8353 0.4148 0.2223; 0.6697 0.6687 0.2238", "N": "0.9991 0.0034 0.2229; 0.1617 0.2494 0.2188; 0.9966 0.1667 0.4717; 0.1536 0.4140 0.4661; 0.9974 0.0053 0.7238; 0.1605 0.2461 0.7274; 0.9958 0.1675 0.9748; 0.1651 0.4146 0.9776; 0.0026 0.5007 0.2230; 0.1637 0.7507 0.2216; 0.9977 0.6622 0.4687; 0.1439 0.9068 0.4669; 0.0014 0.4990 0.7238; 0.1411 0.7616 0.7273; 0.0018 0.6619 0.9788; 0.1633 0.9171 0.9807; 0.3312 0.0027 0.2127; 0.4986 0.2499 0.2242; 0.3293 0.1930 0.4708; 0.5081 0.4195 0.4604; 0.3289 0.9965 0.7378; 0.4990 0.2229 0.7236; 0.3304 0.1684 0.9771; 0.4979 0.4219 0.9884; 0.3282 0.4955 0.2315; 0.5013 0.7502 0.2252; 0.3335 0.6682 0.4643; 0.5206 0.9062 0.4673; 0.3129 0.4875 0.7101; 0.5270 0.7595 0.7241; 0.3316 0.6629 0.9852; 0.4803 0.9045 0.9798; 0.6698 0.0020 0.2346; 0.8353 0.2499 0.2259; 0.6689 0.1691 0.4674; 0.8338 0.4160 0.4708; 0.6748 0.0009 0.7090; 0.8333 0.2534 0.7207; 0.6684 0.1921 0.9787; 0.8375 0.4197 0.9768; 0.6657 0.4987 0.2227; 0.8380 0.7508 0.2263; 0.6733 0.6647 0.4683; 0.8363 0.9151 0.4700; 0.6927 0.5130 0.7264; 0.8392 0.7518 0.7208; 0.6709 0.6671 0.9798; 0.8556 0.9041 0.9765"}}, "run_times": ["one route's r²SCAN+rVV10 relaxations and elastic bands in our DFT code, with starts and steps from PET-MAD (96 atoms): 499 s on 8 vCPUs (AMD EPYC 9755).", "a search for paths with PET-MAD, and its r²SCAN+rVV10 saddles in our DFT code, 2 runs (96 atoms): 2,699 to 4,957 s each on 16 vCPUs (AMD EPYC 9755, Intel Xeon 6975P-C).", "r²SCAN+rVV10 single points in our DFT code, with a search for lower electronic states and Bader charges (96 atoms): 493 s on 8 vCPUs (AMD EPYC 9755).", "the phases, bands and saddle relaxed again in r²SCAN, in our DFT code, with steps from PET-MAD (96 atoms): 491 s on 8 vCPUs (AMD EPYC 9755).", "r²SCAN single points in our DFT code, with a search for lower electronic states (96 atoms): 208 s on 8 vCPUs (AMD EPYC 9755).", "the phases, bands and saddle relaxed again in PBEsol, in our DFT code, with steps from PET-MAD (96 atoms): 349 s on 8 vCPUs (AMD EPYC 9755).", "PBEsol single points in our DFT code, with a search for lower electronic states (96 atoms): 48 s on 8 vCPUs (AMD EPYC 9755).", "the phases, bands and saddle relaxed again in LDA, in our DFT code, with steps from PET-MAD (96 atoms): 232 s on 8 vCPUs (AMD EPYC 9755).", "LDA single points in our DFT code, with a search for lower electronic states (96 atoms): 40 s on 8 vCPUs (AMD EPYC 9755).", "HSE06 single points in our DFT code, with a search for lower electronic states (96 atoms): 52 s on one H100.", "r²SCAN+rVV10 single points in our DFT code, with a search for lower electronic states and Berry phases (96 atoms): 517 s on 8 vCPUs (AMD EPYC 9755).", "r²SCAN single points in our DFT code, with a search for lower electronic states and Berry phases (96 atoms): 473 s on 8 vCPUs (AMD EPYC 9755).", "PBEsol single points in our DFT code, with a search for lower electronic states and Berry phases (96 atoms): 108 s on 8 vCPUs (AMD EPYC 9755).", "LDA single points in our DFT code, with a search for lower electronic states and Berry phases (96 atoms): 120 s on 8 vCPUs (AMD EPYC 9755)."]}